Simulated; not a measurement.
{"formula": "Sn2P2O7", "space_group": "P-1", "property": "Bader charges", "method": {"name": "r²SCAN, with Bader's analysis of the density", "program": "our DFT code", "known_error": "In our tests on over 100 crystals, our DFT code's and VASP's mean charges of an element differed by 0.01 e in the median, and by about 0.3 e at most, in perchlorates, where our DFT code's match a calculation with all the electrons."}, "notes": ["Sites are numbered by element in the order of the structure's list, and are given only where an element's atoms differ by 0.05 e or more.", "A Bader charge is not an oxidation state: in a salt it's usually smaller, and in an alloy it also counts how the atoms share the space.", "Our own script averages the atoms' charges, and gives any maximum of the density on a bond between two like atoms of a non-metal or metalloid to those atoms.", "The values leave out spin–orbit coupling.", "The remaining notes are on the crystal's structure and ground state.", "The gap in r²SCAN is typically 20 to 30% too narrow, by our tests."], "values": {"mean_charges_e": {"Sn": 1.53, "P": 3.88, "O": -1.54}, "charges_of_unlike_sites_e": {"O1": -1.53, "O2": -1.62, "O3": -1.54, "O4": -1.53, "O5": -1.53, "O6": -1.53, "O7": -1.54, "O8": -1.53, "O9": -1.55, "O10": -1.53, "O11": -1.53, "O12": -1.53, "O13": -1.62, "O14": -1.53}, "mean_basin_volumes_Å3": {"Sn": 25.7, "P": 2.9, "O": 16.5}}, "structure": {"cell": {"a": 5.32, "b": 11.554, "c": 11.699, "alpha": 99.82, "beta": 98.19, "gamma": 97.97}, "sites": [["Sn", "2i", 0.1549, 0.341, 0.4662], ["Sn", "2i", 0.2294, 0.8631, 0.9698], ["Sn", "2i", 0.2854, 0.0053, 0.6444], ["Sn", "2i", 0.3113, 0.5584, 0.1297], ["P", "2i", 0.1824, 0.2161, 0.8473], ["P", "2i", 0.1961, 0.7642, 0.3496], ["P", "2i", 0.2974, 0.62, 0.7626], ["P", "2i", 0.303, 0.1727, 0.2395], ["O", "2i", 0.0345, 0.7678, 0.0833], ["O", "2i", 0.0937, 0.2531, 0.7226], ["O", "2i", 0.1344, 0.5979, 0.6403], ["O", "2i", 0.1349, 0.1791, 0.3353], ["O", "2i", 0.1514, 0.1249, 0.1167], ["O", "2i", 0.1534, 0.7593, 0.4752], ["O", "2i", 0.1817, 0.6939, 0.8545], ["O", "2i", 0.2295, 0.0882, 0.8171], ["O", "2i", 0.3335, 0.8847, 0.3389], ["O", "2i", 0.3196, 0.6602, 0.2996], ["O", "2i", 0.3533, 0.5035, 0.7947], ["O", "2i", 0.429, 0.3009, 0.9056], ["O", "2i", 0.4217, 0.3105, 0.2458], ["O", "2i", 0.4695, 0.8913, 0.7382]], "relaxed_in": "r²SCAN", "starting_structure": "a measured one from the Crystallography Open Database"}, "ground_state": {"method": "r²SCAN", "program": "our DFT code", "energy_above_hull_meV_per_atom": 0, "magnetic_order": "none"}, "run_times": {"this_property": ["Our DFT code, r²SCAN single point with Bader charges (44 atoms, 63 k-points): 42 s on 16 vCPUs (AMD EPYC)."]}}